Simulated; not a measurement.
{"formula": "TlSbS2", "space_group": "P-1", "property": "an insulator's gap by self-consistent GW, the same whatever the starting functional", "method": {"name": "QSGW, starting from the crystal as relaxed in r²SCAN+rVV10", "program": "VASP 6.6.1; our DFT code", "as_run": ["QSGW, by VASP on top of our DFT code's G₀W₀, on the structure that r²SCAN+rVV10 relaxed in our DFT code, without spin–orbit coupling or phonons. Starting from HSE06, the levels and orbitals are iterated in both G and the screening."], "by_quantity": ["band gap, least direct gap: QSGW"], "in_general": "Quasiparticle self-consistent GW iterates the levels and orbitals until they reproduce themselves, so it doesn't depend on the starting functional. Its screening lacks the attraction between electrons and holes and is too weak, so its gaps were 0.55 eV wider than measured ones on average over 154 crystals (Großmann and colleagues, 2025). Spin–orbit coupling and phonons, which both narrow gaps, are left out. Our DFT code calculates the first step and VASP the further cycles. Our own scripts extrapolate the first step in plane waves and k-points, add the cycles' change, corrected for their coarse mesh, and interpolate onto denser bands."}, "notes": ["QSGW, by VASP on top of our DFT code's G₀W₀, on the structure that r²SCAN+rVV10 relaxed in our DFT code, without spin–orbit coupling or phonons. Starting from HSE06, the levels and orbitals are iterated in both G and the screening.", "Spin–orbit coupling on Sb and Tl can narrow the gap by tenths of an eV or more where their p or d states form a band edge, above all a degenerate one."], "values": {"band_gap_by_QSGW_in_eV": 2.43, "least_direct_gap_by_QSGW_in_eV": 2.45}, "structure": {"cell": {"a": 6.15, "b": 6.319, "c": 11.766, "alpha": 101.36, "beta": 97.53, "gamma": 103.95}, "sites": [["Tl", "2i", 0.0602, 0.3082, 0.1609], ["Tl", "2i", 0.3994, 0.7167, 0.5844], ["Sb", "2i", 0.0943, 0.2168, 0.6552], ["Sb", "2i", 0.4692, 0.7853, 0.0939], ["S", "2i", 0.0877, 0.1822, 0.4057], ["S", "2i", 0.1261, 0.2131, 0.8805], ["S", "2i", 0.4866, 0.8128, 0.8612], ["S", "2i", 0.5, 0.7797, 0.3255]], "relaxed_in": "r²SCAN+rVV10", "starting_structure": "a measured one from the Crystallography Open Database"}, "notes_on_the_results": {"notes": ["Band gap by QSGW: 2.43 eV, indirect, from a point near k = (−0.43, 0.15, 0.15) to a point near k = (−0.47, 0.06, 0.21). At their nearest, the two edges' k-points lie 0.11 Å⁻¹ apart. The least direct gap is 2.45 eV, at a point near k = (−0.44, 0.13, 0.18). Here k is in the reciprocal axes of the conventional cell.", "Between the two edge states HSE06 gives a gap of 1.87 eV, one step of GW from it gives 2.28 and QSGW gives 2.43."], "on_the_method": {"caveats": ["The numerical error is about ±0.13 eV, its largest part from interpolating between the mesh's k-points."], "uncertainty_of_the_calculation": {"band gap": "0.13 eV"}}}, "run_times": {"this_calculation": ["Our DFT code, G₀W₀@HSE06 quasiparticle energies with their ground state (16 atoms, 4 k-points, 1,050 bands, 100 eV screening cutoff): 4.1 min on 16 vCPUs (AMD EPYC).", "Our DFT code, G₀W₀@HSE06 quasiparticle energies with their ground state (16 atoms, 18 k-points, 1,050 bands, 100 eV screening cutoff): 13 min on 60 vCPUs (AMD EPYC).", "Our DFT code, G₀W₀@r²SCAN quasiparticle energies with their ground state, 2 runs (16 atoms, 2 k-points): 1.7 min (1,050 bands, 100 eV screening cutoff) and 5.1 min (1,152 bands, 105 eV screening cutoff) on 4 vCPUs (Intel Xeon).", "Our DFT code, G₀W₀@r²SCAN quasiparticle energies with their ground state (16 atoms, 2 k-points, 2,165 bands, 165 eV screening cutoff): 3.0 min on 16 vCPUs (AMD EPYC).", "Our DFT code, G₀W₀@r²SCAN quasiparticle energies with their ground state (16 atoms, 2 k-points, 4,176 bands, 260 eV screening cutoff): 10 min on 60 vCPUs (AMD EPYC).", "Our DFT code, r²SCAN+rVV10 single point with band energies (16 atoms, 24 k-points, bands at 9 k-points): 10 s on 16 vCPUs (AMD EPYC).", "Our DFT code, r²SCAN+rVV10 single point with band energies (16 atoms, 24 k-points, bands at 1 k-point): 19 s on 4 vCPUs (Intel Xeon)."]}}